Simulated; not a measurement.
{"subject": "β-Ga₂O₃ with Br on 1.11% of the O sites (6.3×10²⁰ cm⁻³)", "series": ["Dopants on 1.11% of the O sites of β-Ga₂O₃ (6.3×10²⁰ cm⁻³)", "Br on O in β-Ga₂O₃"], "host": {"name": "β-Ga₂O₃", "space_group": "C2/m", "conventional_vectors_ang": {"a": [12.256, 0.0, 0.005], "b": [0.0, 3.04, 0.0], "c": [-1.389, 0.0, 5.641]}, "about": "Its lattice was relaxed beforehand in our DFT code, with r²SCAN.", "conduction_edge_at": "Γ", "valence_edge_at": "a point 0.70 Å⁻¹ from Γ"}, "cell": {"about": "One neutral dopant in a periodic cell with the undoped lattice, so the dopants form an ordered array, all of them substitutional, with no pairs, clusters or compensating defects. It doesn't show whether so much can be dissolved, or how much of it would be active in a real sample. In particular, one neutral dopant can't form a negative DX centre by taking another's electron.", "formula": "Ga60O89Br", "nearest_dopants_apart_ang": 12.1, "vectors_ang": [[7.517, 7.599, -5.638], [7.517, -7.599, -5.638], [-10.868, 0.0, -5.646]]}, "structure": {"method": "r²SCAN in VASP 6.6.1 (our patched build), on a k-mesh of 3×3×3, through Γ, with our own optimiser. PBEsol first relaxed 8 starts with no symmetry in a cell of 60 atoms: the dopant on each of the 3 distinct sites, and on the best one or two, with its neighbours moved out or in, with a bond broken in either of two ways, and shaken. r²SCAN then relaxed the lowest few there, each with the symmetry that it nearly had, and the best once more with no symmetry and a bond stretched. The lowest, and up to three others that might be lower at this concentration, were then relaxed in this cell. A form with less symmetry is taken only if it's lower by about 0.03 eV. In r²SCAN, a dopant whose valence differs from the replaced atom's began with a moment, and unless one is given lost it, or was lower without it. A hybrid's own relaxation, which wasn't run, might trap a carrier that this leaves free.", "site": "O 4i, beside 3 Ga (1 of them tetrahedral)", "point_group": "m", "keeps_the_site's_symmetry": true, "dopant's_move_ang": 0.42, "bonds_ang": ["Ga 2.425", "Ga 2.448", "Ga 2.448"], "the_replaced_atom's_bonds_ang": ["Ga 1.836", "Ga 1.945", "Ga 1.945"], "atoms_near_the_dopant_ang": ["Br 0.000 0.000 0.000", "Ga -1.071 0.000 -2.176", "Ga -0.745 1.677 1.620", "Ga -0.745 -1.677 1.620", "O 2.167 1.532 -0.968", "O 2.167 -1.532 -0.968", "O 1.210 1.556 2.170", "O 1.210 -1.556 2.170", "O -0.858 0.000 2.828", "O 0.583 0.000 -2.940", "O -1.867 1.581 -1.821", "O -1.867 -1.581 -1.821", "Ga 2.551 1.539 0.838", "Ga 2.551 -1.539 0.838", "O -0.328 3.068 0.318", "O -0.328 -3.068 0.318", "O -2.584 -1.530 1.102", "O -2.584 1.530 1.102", "Ga 2.488 0.000 -2.130", "Ga -0.774 3.040 -1.469", "Ga -0.774 -3.040 -1.469", "Ga -3.584 0.000 0.819", "O 3.523 0.000 1.130", "Ga 1.050 0.000 3.554", "O 0.544 3.015 -2.795", "O 0.544 -3.015 -2.795", "O -4.067 0.000 -0.953"]}, "lattice_strain": {"method": "r²SCAN in VASP 6.6.1 (our patched build): the doped cell's stress, less the undoped cell's and corrected for the plane waves' cutoff and the forces left on its atoms, over the host's stiffness. This is the strain that would free the cell, to first order, averaged over the dopant's orientations. It includes the free carriers' own effect. The bands below are at the undoped lattice, and the gap's further change is the undoped host's under this strain, in r²SCAN.", "known_error": "Against measured lattices, for 17 dopants in Si, Ge, diamond, GaAs, GaSb and two oxides, the median error in the strain over the dopants' density was 0.25 Å³, or 9%, with every sign right, which passed our check. In those oxides, Nb's in SrTiO₃ was 1% too large, and Sn's in In₂O₃ 37% too small. It has no layered host.", "mean_linear_strain_percent": 0.422, "by_axis_percent": {"along a": 0.401, "along b": 0.342, "normal to a and b": 0.524}, "linear_strain_over_the_dopants'_density_ang3": 6.66, "gap's_further_change_eV": -0.102}, "bands": {"method": "Each method is a self-consistent run in VASP 6.6.1 (our patched build) on the structure above, with a Gaussian smearing of 0.08 eV and no spin–orbit coupling. Our own script unfolds its orbitals by projecting them on the host's Bloch states. A doped cell's band edge is where most of the weight of the host's edge state has gone, so the dopant's own states may lie in the gap beyond it. Where the dopant splits degenerate states, an edge or valley is the mean of those that fold onto one k-point of the cell. Changes are from the same cell with no dopant, and an edge's own shift is against the mean potential at the cores of the host's atoms beyond the dopant's neighbours. A share on an atom is that of the weight within all the atoms' spheres. Carriers count as free where over half of their orbital (or 35%, if that gives a whole number of them) lies on the host's few states nearest the edge, or nearly all on its nearest dozen, and the edge itself holds some. Two filled orbitals that share one such state evenly count as one. The plane waves reach 430 eV, with the PAW files Br_GW, Ga_d_GW and O_GW. The undoped host's Fermi surface for that many carriers comes from fine k-meshes of its primitive cell, in the same method, at 0 K, and gives the rigid bands' values. The unfolded band's shift and slope at one pair of k-points then give the values with the dopant, and those with the same carriers in a uniform background in its place. Those points lie away from the array's Bragg planes, on HSE06's surface for the nearest of 0.5, 1, 2 or 3 carriers in the cell. An ordered array also slows an orbital just by mixing in the host's states that it folds nearby, as a random alloy wouldn't. So the slope is divided by that which the same mixture of up to 14 of the nearest would have in the rigid bands. The Fermi level and the edges keep the array's repulsion between those states, except among nearly level ones, whose mean is taken. The optical mass is ne²/ε₀ωp², with ωp unscreened, so a measured plasma edge lies lower by about √ε∞. It has no enhancement by phonons. None of these functionals has the carriers' dynamical screening, which narrows a real doped crystal's gap, and only the hybrid has part of their exchange. The absorption edge is the lowest vertical transition that the carriers don't block, whether or not it's allowed, with no excitons or band tails. The band that holds no carriers is taken to shift as its edge does. The array folds host states near the conduction edge onto each other, and the dopant's self-consistent potential mixes them. The scattering potential is the root-mean-square matrix element between those that first become nearly level, about 0.92 eV from the edge and 0.56 Å⁻¹ apart, times the cell's volume. Where a second band is nearly level at the same wavevector, the mean includes the element with it too, which may be zero by symmetry. In the Born approximation the rate of scattering between them goes as its square. It isn't a mobility, and says nothing of scattering between other states. It's left out where the dopant mixes them strongly with further levels.", "known_error": "The masses missed our check against measured plasma energies: for 10 pairs of host and dopant, HSE06's median error was 32%, and the meta-GGAs' 19 to 34%. In HSE06, Mo in In₂O₃ got no mass, and counts as a miss. P in Ge was within 1%, Sn in In₂O₃ about 10% too light, C in GaAs 45% too heavy, and Nb in SrTiO₃ 65% too light. Two labs' masses for Al in ZnO themselves differ by a factor of 1.8. The rise of the absorption edge, or of the Fermi level over the valence edge, missed our check: for 10 donors in oxides and GaN, HSE06's was always above the measured one, by a median of 0.24 eV, or 82%, and the meta-GGAs' by 0.23 to 0.29 eV. It had the right order in 39 of the 41 pairs of one lab's samples that differ by over 0.05 eV. The gap's narrowing by carriers missed our check: for Si in β-Ga₂O₃ and Zn in GaAs, HSE06 gave only about 12% of that inferred from measurements, and the meta-GGAs about 5%. In our tests on F in ZnO and Al in Si, a cutoff of 620 eV with finer grids moved the meta-GGAs' change of gap, Fermi level and mass by at most 1%. For Al in 54 atoms of Si, a finer k-mesh moved HSE06's by 3%, 1% and under 1%. The array's shape matters. For 147 dopants in two shapes of cell, scaled to one concentration, r²SCAN's change of gap differed by a median of 0.012 eV (28% of it), and for one in ten by over 0.04 eV, or more than its own size. Between two shapes of cell, for 120 donors and acceptors in r²SCAN, the dopant's effect on the Fermi level differed by a median of 0.006 eV (2% of its depth), and for one in ten by over 0.04 eV (9%). Its effect on the mass differed by under 4% of the mass for nine in ten.", "r²SCAN, a meta-GGA": {"k_mesh": "3×3×3, through Γ", "spin": "It was run without spin.", "outcome": "Each dopant gives 1 free electron to the host's conduction band, or 6.3×10²⁰ cm⁻³.", "undoped_gap_eV": 2.964, "gap_change_eV": -0.016, "conduction_edge": {"shift_eV": -0.002, "weight_kept_percent": 98, "on_the_dopant_percent": 0.5}, "valence_edge": {"shift_eV": 0.015, "weight_kept_percent": 96, "on_the_dopant_percent": 6.1, "split_between": [{"shift_eV": -0.049, "weight_percent": 18}, {"shift_eV": 0.042, "weight_percent": 73}]}, "free_electrons": {"with_the_dopant": {"fermi_level_above_the_conduction_edge_eV": 0.838, "fermi_level_above_the_valence_edge_eV": 3.786, "absorption_edge's_rise_eV": 0.823, "optical_mass_in_electron_masses": 0.389, "unscreened_plasma_energy_eV": 1.5}, "undoped_in_a_uniform_background": {"gap_change_eV": -0.008, "fermi_level_above_the_conduction_edge_eV": 0.84, "absorption_edge's_rise_eV": 0.834, "optical_mass_in_electron_masses": 0.389, "unscreened_plasma_energy_eV": 1.5}, "undoped_with_rigid_bands": {"fermi_level_above_the_conduction_edge_eV": 0.838, "absorption_edge's_rise_eV": 0.839, "optical_mass_in_electron_masses": 0.39, "optical_mass_by_axis": {"along a": 0.397, "along b": 0.39, "normal to a and b": 0.381}, "unscreened_plasma_energy_eV": 1.5, "states_at_the_fermi_level_per_eV_cm3": 1.4e+21}, "rigid_bands'_change_with_spin_orbit_coupling": {"fermi_level's_depth_eV": 0.0, "optical_mass_percent": 0}}, "band_at_the_fermi_surface": {"slope_over_the_undoped_band's": 1.0, "with_only_the_seven_nearest_put_down_to_the_array": 1.0, "with_the_array's_own_slowing": 1.0, "weight_kept_percent": 97, "on_the_dopant_percent": 0.7, "mostly_in_its_shell": "p", "on_the_replaced_atom_when_undoped_percent": 0.6}, "scattering_potential_for_electrons_eV_ang3": 55.0}, "TASK, a meta-GGA made for band gaps": {"k_mesh": "3×3×3, through Γ", "spin": "It was run without spin.", "outcome": "Each dopant gives 1 free electron to the host's conduction band, or 6.3×10²⁰ cm⁻³.", "undoped_gap_eV": 4.06, "gap_change_eV": -0.044, "conduction_edge": {"shift_eV": -0.027, "weight_kept_percent": 98, "on_the_dopant_percent": 0.5}, "valence_edge": {"shift_eV": 0.017, "weight_kept_percent": 96, "on_the_dopant_percent": 6.3, "split_between": [{"shift_eV": -0.047, "weight_percent": 23}, {"shift_eV": 0.051, "weight_percent": 68}]}, "free_electrons": {"with_the_dopant": {"fermi_level_above_the_conduction_edge_eV": 0.774, "fermi_level_above_the_valence_edge_eV": 4.791, "absorption_edge's_rise_eV": 0.733, "optical_mass_in_electron_masses": 0.405, "unscreened_plasma_energy_eV": 1.47}, "undoped_in_a_uniform_background": {"gap_change_eV": -0.024, "fermi_level_above_the_conduction_edge_eV": 0.776, "absorption_edge's_rise_eV": 0.755, "optical_mass_in_electron_masses": 0.405, "unscreened_plasma_energy_eV": 1.47}, "undoped_with_rigid_bands": {"fermi_level_above_the_conduction_edge_eV": 0.773, "absorption_edge's_rise_eV": 0.775, "optical_mass_in_electron_masses": 0.406, "optical_mass_by_axis": {"along a": 0.42, "along b": 0.403, "normal to a and b": 0.395}, "unscreened_plasma_energy_eV": 1.47, "states_at_the_fermi_level_per_eV_cm3": 1.4e+21}}, "band_at_the_fermi_surface": {"slope_over_the_undoped_band's": 1.0, "with_only_the_seven_nearest_put_down_to_the_array": 1.0, "with_the_array's_own_slowing": 0.99, "weight_kept_percent": 97, "on_the_dopant_percent": 0.7, "mostly_in_its_shell": "s", "on_the_replaced_atom_when_undoped_percent": 0.5}, "scattering_potential_for_electrons_eV_ang3": 68.0}, "LAK, a meta-GGA made for gaps and bonding": {"k_mesh": "3×3×3, through Γ", "spin": "It was run without spin.", "outcome": "Each dopant gives 1 free electron to the host's conduction band, or 6.3×10²⁰ cm⁻³.", "undoped_gap_eV": 3.245, "gap_change_eV": -0.006, "conduction_edge": {"shift_eV": 0.006, "weight_kept_percent": 98, "on_the_dopant_percent": 0.5}, "valence_edge": {"shift_eV": 0.012, "weight_kept_percent": 96, "on_the_dopant_percent": 5.2, "split_between": [{"shift_eV": -0.053, "weight_percent": 14}, {"shift_eV": 0.034, "weight_percent": 77}]}, "free_electrons": {"with_the_dopant": {"fermi_level_above_the_conduction_edge_eV": 0.817, "fermi_level_above_the_valence_edge_eV": 4.057, "absorption_edge's_rise_eV": 0.812, "optical_mass_in_electron_masses": 0.393, "unscreened_plasma_energy_eV": 1.49}, "undoped_in_a_uniform_background": {"gap_change_eV": -0.003, "fermi_level_above_the_conduction_edge_eV": 0.82, "absorption_edge's_rise_eV": 0.818, "optical_mass_in_electron_masses": 0.392, "unscreened_plasma_energy_eV": 1.49}, "undoped_with_rigid_bands": {"fermi_level_above_the_conduction_edge_eV": 0.82, "absorption_edge's_rise_eV": 0.82, "optical_mass_in_electron_masses": 0.393, "optical_mass_by_axis": {"along a": 0.4, "along b": 0.393, "normal to a and b": 0.385}, "unscreened_plasma_energy_eV": 1.49, "states_at_the_fermi_level_per_eV_cm3": 1.4e+21}}, "band_at_the_fermi_surface": {"slope_over_the_undoped_band's": 1.0, "with_only_the_seven_nearest_put_down_to_the_array": 1.0, "with_the_array's_own_slowing": 0.99, "weight_kept_percent": 97, "on_the_dopant_percent": 0.6, "mostly_in_its_shell": "s", "on_the_replaced_atom_when_undoped_percent": 0.5}, "scattering_potential_for_electrons_eV_ang3": 52.0}, "no_result": {"HSE06": "It wasn't run in this cell."}, "agreement": "The methods agree on the number of free carriers. At the undoped lattice the gap narrows in r²SCAN and TASK, and changes by no more than 0.01 eV in LAK. Against the rigid bands', the optical mass changes by no more than 8% in r²SCAN, TASK and LAK."}, "run_times": ["PBEsol relaxation of a doped cell in VASP, 8 runs (60 atoms): 285 to 563 s each on 8 vCPUs (AMD EPYC, Intel Xeon).", "r²SCAN relaxation of a doped cell in VASP, 4 runs (60 to 150 atoms): 2,183 to 10,282 s each on 32 vCPUs (AMD EPYC, Intel Xeon).", "r²SCAN bands of the doped cell in VASP (150 atoms): 5,428 s on 32 vCPUs (AMD EPYC).", "r²SCAN bands of the undoped cell in VASP (150 atoms): 3,555 s on 32 vCPUs (AMD EPYC).", "r²SCAN bands of the undoped cell with carriers in a uniform background in VASP (150 atoms): 3,243 s on 32 vCPUs (AMD EPYC).", "TASK bands of the doped cell in VASP (150 atoms): 6,359 s on 32 vCPUs (AMD EPYC).", "TASK bands of the undoped cell in VASP (150 atoms): 3,076 s on 32 vCPUs (Intel Xeon).", "TASK bands of the undoped cell with carriers in a uniform background in VASP (150 atoms): 4,415 s on 32 vCPUs (AMD EPYC).", "LAK bands of the doped cell in VASP (150 atoms): 3,442 s on 32 vCPUs (AMD EPYC).", "LAK bands of the undoped cell in VASP (150 atoms): 3,774 s on 32 vCPUs (AMD EPYC).", "LAK bands of the undoped cell with carriers in a uniform background in VASP (150 atoms): 4,070 s on 32 vCPUs (AMD EPYC).", "r²SCAN stress of the doped cell in VASP (150 atoms): 4,127 s on 32 vCPUs (AMD EPYC).", "r²SCAN stress of the undoped cell in VASP (150 atoms): 4,655 s on 32 vCPUs (AMD EPYC)."]}